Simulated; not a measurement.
{"material": "Sr₀.₅Pb₀.₅SnO₃/BaHf₀.₇₅Ti₀.₂₅O₃ on La₀.₅Bi₀.₅ScO₃(001)", "family": "junctions of perovskite oxides", "design": {"substrate": "La0.5Bi0.5ScO3", "face": "001", "first": "Sr0.5Pb0.5SnO3", "second": "BaHf0.75Ti0.25O3"}, "junction": "Sr₀.₅Pb₀.₅SnO₃/BaHf₀.₇₅Ti₀.₂₅O₃ on La₀.₅Bi₀.₅ScO₃(001)", "structure": "perovskite", "substrate": "La₀.₅Bi₀.₅ScO₃", "face": "(001)", "method": {"program": "dft", "version": "0.2.0 for most permittivities and relaxations of superlattices", "settings": "PAW at 520 eV. Each layer is relaxed in r²SCAN as a strained bulk crystal. Its band edges are those of a dielectric-dependent hybrid, which is PBE0 with its share of exact exchange set once to the inverse of the layer's electronic permittivity in r²SCAN. r²SCAN adds the shifts from a finer k-mesh and from spin–orbit coupling. The potentials at the atoms of an r²SCAN superlattice line up the two layers, whose middles are held while the interfaces relax, and the barriers are the mean of its two interfaces'."}, "check_against_measurements": {"summary": "The barrier for holes was compared with five measured junctions (Schafranek et al., 2011; Treske et al., 2015; Baniecki et al., 2017; Kim et al., 2019; Hoffmann et al., 2026), which are too few for a verdict. Two of the five are photoemission values that their authors think 0.3 and 0.4 eV too small, and two more junctions were left out since laboratories disagree. Its mean error was 0.58 eV in a value, more than the measured values' mean size of 0.34 eV, and 0.43 eV in a change between two junctions, which beats predicting no change (0.73 eV) only through one of the five. Two barriers calculated as 1.1 eV were measured as 0.16 and 0.30 eV, and one calculated as −0.54 eV as 0.15 eV. HSE06, which hadn't been chosen beforehand, did better on the same five, with 0.37 eV in a value and 0.16 eV in a change. The barrier for electrons did worse than predicting no change, with a mean error of 1.2 eV on six junctions, whose values were derived from valence offsets and gaps, or from tunnelling fits that their authors call underestimates (Kim et al., 2017 and 2019; Cho et al., 2021). Alloys and the gaps are unchecked.", "properties": {"barrier for holes": {"bar": "missed, with too few cases, an error in a change of 0.43 eV, against a bar of 0.35 and 0.73 for predicting no change, and an error in a value of 0.58 eV, against a bar of 0.17", "least_change_taken_as_resolved": "0.75 eV"}}, "failed": {"barrier for electrons": "an error in a change of 0.83 eV, against a bar of 0.13 and 0.27 for predicting no change"}}, "warnings": "An alloy is one small ordered cell, the interfaces are undoped, and the atoms don't vibrate. Whether a layer could be grown, or would relax its strain, separate or take another structure, is untested. Each bulk layer keeps a centre of inversion, so a ferroelectric is calculated unpolarised. The superlattice's free planes can polarise. In five junctions with a titanate, barring their moves in the plane changed the r²SCAN line-up by up to 0.05 eV. Relaxed in the DFT code's r²SCAN, eleven alloys' lattice constants lay from 0.1% below to 0.8% above the interpolated ones, so an alloy's strains can be out by that much. Two B cations in equal amounts are in rock-salt order, whose gap may be far from a random alloy's. The layers share an AO plane at one interface and a BO₂ plane at the other, and the barriers are the mean of the two. Those planes leave no charge even where the cations' valences differ, so any electron gas is left out.", "definitions": "The barrier for electrons is the second layer's conduction edge less the first's, and that for holes is the first's valence edge less the second's. Of the four methods, the last is the result, and the only one that the check against measurements speaks of. The substrate only sets the lattice in the plane. Strain is positive under tension, against a lattice that in an alloy is interpolated linearly between calculated ones.", "barriers_from_the_first_layer_into_the_second_eV": {"r²SCAN": {"electrons": 0.294, "holes": 0.481}, "HSE06": {"electrons": 0.556, "holes": 0.664}, "dielectric-dependent hybrid": {"electrons": 0.566, "holes": 0.653}, "that hybrid with spin–orbit coupling": {"electrons": 0.573, "holes": 0.635}}, "calculated_alignment": "straddling (type I)", "layers": [{"material": "Sr₀.₅Pb₀.₅SnO₃", "is_an_ordered_model_of_an_alloy": true, "strains_along_the_cell_vectors_in_the_plane_percent": [-0.45, -0.45], "principal_strains_in_the_plane_percent": [-0.45, -0.45], "strain_along_the_growth_percent": 0.4, "mean_bonds_A": {"Sn–O": 2.061}, "mean_B_O_B_angles_degrees": {"in the plane": 158.5, "across the plane": 159.6}, "electronic_permittivity_r2scan": 4.72, "share_of_exact_exchange": 0.212, "orbitals_of_the_edges_r2scan": {"valence": {"O 2s": 0.005, "O 2p": 0.743, "Sn 5p": 0.009, "Pb 6s": 0.238}, "conduction": {"O 2s": 0.148, "O 2p": 0.26, "Sn 5s": 0.531, "Sr 5s": 0.016, "Pb 6s": 0.042}}, "gap_eV": {"r²SCAN": 2.266, "HSE06": 2.932, "dielectric-dependent hybrid": 3.336, "that hybrid with spin–orbit coupling": 3.323}, "structure_before_relaxing_A": {"symbols": ["O", "O", "O", "O", "O", "O", "O", "O", "O", "O", "O", "O", "Sn", "Sn", "Sn", "Sn", "Sr", "Pb", "Sr", "Pb"], "cell": [[5.715, 0.0, 0.0], [0.0, 5.715, 0.0], [0.0, 0.0, 8.141142]], "positions": [[1.285875, 1.571625, -0.203529], [4.143375, 1.285875, 0.203529], [1.571625, 4.429125, -0.203529], [4.429125, 4.143375, 0.203529], [0.28575, 0.0, 2.035285], [2.57175, 2.8575, 2.035285], [1.285875, 1.571625, 4.2741], [4.143375, 1.285875, 3.867042], [1.571625, 4.429125, 4.2741], [4.429125, 4.143375, 3.867042], [-0.28575, 0.0, 6.105856], [3.14325, 2.8575, 6.105856], [0.0, 0.0, 0.0], [2.8575, 2.8575, 0.0], [0.0, 0.0, 4.070571], [2.8575, 2.8575, 4.070571], [2.8575, 0.0, 2.035285], [0.0, 2.8575, 2.035285], [2.8575, 0.0, 6.105856], [0.0, 2.8575, 6.105856]]}, "structure_after_relaxing_A": {"symbols": ["O", "O", "O", "O", "O", "O", "O", "O", "O", "O", "O", "O", "Sn", "Sn", "Sn", "Sn", "Sr", "Pb", "Sr", "Pb"], "cell": [[5.715, 0.0, 0.0], [0.0, 5.715, 0.0], [0.0, 0.0, 8.151074]], "positions": [[1.263179, 1.593491, 7.842593], [4.074362, 1.221014, 0.236556], [1.640638, 4.493986, 7.914518], [4.451821, 4.121509, 0.30848], [0.362033, 0.070734, 2.037768], [2.494912, 2.892033, 2.037768], [1.263179, 1.593491, 4.384017], [4.074362, 1.221014, 3.838981], [1.640638, 4.493986, 4.312092], [4.451821, 4.121509, 3.767057], [5.352967, -0.070734, 6.113305], [3.220088, 2.822967, 6.113305], [0.0, -0.0, -0.0], [2.8575, 2.8575, -0.0], [0.0, -0.0, 4.075537], [2.8575, 2.8575, 4.075537], [2.885396, -0.134303, 2.037768], [-0.027981, 2.757744, 2.037768], [2.829604, 0.134303, 6.113305], [0.027981, 2.957256, 6.113305]]}}, {"material": "BaHf₀.₇₅Ti₀.₂₅O₃", "is_an_ordered_model_of_an_alloy": true, "strains_along_the_cell_vectors_in_the_plane_percent": [-2.19, -2.19], "principal_strains_in_the_plane_percent": [-2.19, -2.19], "strain_along_the_growth_percent": 1.48, "mean_bonds_A": {"Hf–O": 2.071, "Ti–O": 1.988}, "mean_B_O_B_angles_degrees": {"in the plane": 172.3, "across the plane": 180.0}, "electronic_permittivity_r2scan": 4.69, "share_of_exact_exchange": 0.213, "orbitals_of_the_edges_r2scan": {"valence": {"O 2p": 1.0}, "conduction": {"O 2p": 0.018, "Hf 5d": 0.241, "Ti 3d": 0.739}}, "gap_eV": {"r²SCAN": 3.041, "HSE06": 4.152, "dielectric-dependent hybrid": 4.556, "that hybrid with spin–orbit coupling": 4.531}, "structure_before_relaxing_A": {"symbols": ["O", "O", "O", "O", "O", "O", "O", "O", "O", "O", "O", "O", "Hf", "Hf", "Hf", "Ti", "Ba", "Ba", "Ba", "Ba"], "cell": [[5.715, 0.0, 0.0], [0.0, 5.715, 0.0], [0.0, 0.0, 8.373549]], "positions": [[1.285875, 1.571625, -0.209345], [4.143375, 1.285875, 0.209345], [1.571625, 4.429125, -0.209345], [4.429125, 4.143375, 0.209345], [0.285741, 0.0, 2.093387], [2.571759, 2.8575, 2.093387], [1.285875, 1.571625, 4.396119], [4.143375, 1.285875, 3.977429], [1.571625, 4.429125, 4.396119], [4.429125, 4.143375, 3.977429], [-0.285741, 0.0, 6.280161], [3.143241, 2.8575, 6.280161], [0.0, 0.0, 0.0], [2.8575, 2.8575, 0.0], [0.0, 0.0, 4.186774], [2.8575, 2.8575, 4.186774], [2.8575, 0.0, 2.093387], [0.0, 2.8575, 2.093387], [2.8575, 0.0, 6.280161], [0.0, 2.8575, 6.280161]]}, "structure_after_relaxing_A": {"symbols": ["O", "O", "O", "O", "O", "O", "O", "O", "O", "O", "O", "O", "Hf", "Hf", "Hf", "Ti", "Ba", "Ba", "Ba", "Ba"], "cell": [[5.715, 0.0, 0.0], [0.0, 5.715, 0.0], [1.3e-05, -3.7e-05, 8.385083]], "positions": [[1.26269, 1.596797, 8.38512], [4.118188, 1.262699, 8e-06], [1.596826, 4.452263, 8.385075], [4.452323, 4.118166, -3.7e-05], [1.2e-05, -3.1e-05, 2.110251], [2.857524, 2.857535, 2.157978], [1.492798, 1.443738, 4.192502], [4.27123, 1.49275, 4.192531], [1.443784, 4.222213, 4.192552], [4.222216, 4.271225, 4.192581], [5.715001, -7e-06, 6.274832], [2.857489, 2.857428, 6.227104], [-0.0, 0.0, 0.0], [2.8575, 2.8575, 0.0], [7e-06, -1.9e-05, 4.192541], [2.857507, 2.857481, 4.192541], [2.857522, 8e-06, 2.144348], [-9e-06, 2.857501, 2.14438], [2.857491, -4.5e-05, 6.240734], [2.3e-05, 2.857462, 6.240703]]}}], "superlattice": {"thicknesses_A": {"BaHf₀.₇₅Ti₀.₂₅O₃": 23.1, "Sr₀.₅Pb₀.₅SnO₃": 26.5}, "atoms_held": [1, 3, 6, 8, 11, 14, 17, 20, 23, 26, 29, 31, 34, 36, 39, 42, 45, 48, 51, 53, 56, 59, 63, 66, 70, 73, 76, 79, 82, 85, 89, 92, 95, 98, 102, 105, 108, 111, 115, 118], "structure_before_relaxing_A": {"symbols": ["O", "O", "O", "O", "O", "O", "O", "O", "O", "O", "O", "O", "O", "O", "O", "O", "O", "O", "O", "O", "O", "O", "O", "O", "O", "O", "O", "O", "O", "O", "O", "O", "O", "Hf", "Hf", "Hf", "Hf", "Hf", "Hf", "Hf", "Hf", "Ti", "Ti", "Ti", "Ba", "Ba", "Ba", "Ba", "Ba", "Ba", "Ba", "Ba", "Ba", "Ba", "Ba", "O", "O", "O", "O", "O", "O", "O", "O", "O", "O", "O", "O", "O", "O", "O", "O", "O", "O", "O", "O", "O", "O", "O", "O", "O", "O", "O", "O", "O", "O", "O", "O", "O", "O", "O", "O", "O", "O", "O", "Sn", "Sn", "Sn", "Sn", "Sn", "Sn", "Sn", "Sn", "Sn", "Sn", "Sn", "Sn", "Sn", "Sr", "Sr", "Sr", "Pb", "Pb", "Pb", "Sr", "Sr", "Sr", "Sr", "Pb", "Pb", "Pb"], "cell": [[5.715, 0.0, 0.0], [0.0, 5.715, 0.0], [3.6e-05, -0.000102, 49.549969]], "positions": [[1.262677, 1.596834, 3.7e-05], [1.26269, 1.596797, 8.38512], [1.262703, 1.59676, 16.770203], [4.118201, 1.262662, 8.385091], [4.118214, 1.262625, 16.770174], [1.596848, 4.452198, 49.549961], [1.596826, 4.452263, 8.385075], [1.596839, 4.452226, 16.770158], [4.452336, 4.118129, 8.385046], [4.452349, 4.118092, 16.770129], [1.2e-05, 5.714969, 2.110251], [2.5e-05, 5.714932, 10.495334], [3.8e-05, 5.714895, 18.880417], [2.857524, 2.857535, 2.157978], [2.857537, 2.857498, 10.543061], [2.85755, 2.857461, 18.928144], [1.492798, 1.443738, 4.192502], [1.492811, 1.443701, 12.577585], [1.492824, 1.443664, 20.962668], [4.27123, 1.49275, 4.192531], [4.271243, 1.492713, 12.577614], [4.271256, 1.492676, 20.962697], [1.443784, 4.222213, 4.192552], [1.443797, 4.222176, 12.577635], [1.44381, 4.222139, 20.962718], [4.222216, 4.271225, 4.192581], [4.222229, 4.271188, 12.577664], [4.222242, 4.271151, 20.962747], [5.715001, -7e-06, 6.274832], [1.4e-05, 5.714956, 14.659915], [2.857489, 2.857428, 6.227104], [2.857502, 2.857391, 14.612187], [2.857515, 2.857354, 22.99727], [-0.0, 0.0, 0.0], [1.3e-05, 5.714963, 8.385083], [2.6e-05, 5.714926, 16.770166], [2.857513, 2.857463, 8.385083], [2.857526, 2.857426, 16.770166], [7e-06, 5.714981, 4.192541], [2e-05, 5.714944, 12.577624], [3.3e-05, 5.714907, 20.962707], [2.857507, 2.857481, 4.192541], [2.85752, 2.857444, 12.577624], [2.857533, 2.857407, 20.962707], [2.857522, 8e-06, 2.144348], [2.857535, 5.714971, 10.529431], [2.857548, 5.714934, 18.914514], [5.714991, 2.857501, 2.14438], [5.715004, 2.857464, 10.529463], [1.7e-05, 2.857427, 18.914546], [2.857491, 5.714955, 6.240734], [2.857504, 5.714918, 14.625817], [2.3e-05, 2.857462, 6.240703], [3.6e-05, 2.857425, 14.625786], [4.9e-05, 2.857388, 23.010869], [1.263215, 1.593389, 24.788266], [1.263215, 1.593389, 32.93934], [1.263215, 1.593389, 41.090414], [4.074398, 1.220912, 25.333303], [4.074398, 1.220912, 33.484377], [4.074398, 1.220912, 41.635451], [4.074362, 1.221014, 0.236556], [1.640674, 4.493884, 24.860191], [1.640674, 4.493884, 33.011265], [1.640674, 4.493884, 41.162339], [4.451857, 4.121407, 25.405227], [4.451857, 4.121407, 33.556301], [4.451857, 4.121407, 41.707375], [4.451821, 4.121509, 0.30848], [0.362069, 0.070632, 27.134515], [0.362069, 0.070632, 35.285589], [0.362069, 0.070632, 43.436663], [2.494948, 2.891931, 27.134515], [2.494948, 2.891931, 35.285589], [2.494948, 2.891931, 43.436663], [1.263215, 1.593389, 29.480764], [1.263215, 1.593389, 37.631838], [1.263215, 1.593389, 45.782912], [4.074398, 1.220912, 28.935728], [4.074398, 1.220912, 37.086802], [4.074398, 1.220912, 45.237876], [1.640674, 4.493884, 29.408839], [1.640674, 4.493884, 37.559913], [1.640674, 4.493884, 45.710987], [4.451857, 4.121407, 28.863804], [4.451857, 4.121407, 37.014878], [4.451857, 4.121407, 45.165952], [5.353003, 5.644164, 23.058978], [5.353003, 5.644164, 31.210052], [5.353003, 5.644164, 39.361126], [5.353003, 5.644164, 47.5122], [3.220124, 2.822865, 31.210052], [3.220124, 2.822865, 39.361126], [3.220124, 2.822865, 47.5122], [3.6e-05, 5.714898, 25.096747], [3.6e-05, 5.714898, 33.247821], [3.6e-05, 5.714898, 41.398895], [2.857536, 2.857398, 25.096747], [2.857536, 2.857398, 33.247821], [2.857536, 2.857398, 41.398895], [2.8575, 2.8575, 0.0], [3.6e-05, 5.714898, 29.172284], [3.6e-05, 5.714898, 37.323358], [3.6e-05, 5.714898, 45.474432], [2.857536, 2.857398, 29.172284], [2.857536, 2.857398, 37.323358], [2.857536, 2.857398, 45.474432], [2.885432, 5.580595, 27.134515], [2.885432, 5.580595, 35.285589], [2.885432, 5.580595, 43.436663], [5.687055, 2.757642, 27.134515], [5.687055, 2.757642, 35.285589], [5.687055, 2.757642, 43.436663], [2.82964, 0.134201, 23.058978], [2.82964, 0.134201, 31.210052], [2.82964, 0.134201, 39.361126], [2.82964, 0.134201, 47.5122], [0.028017, 2.957154, 31.210052], [0.028017, 2.957154, 39.361126], [0.028017, 2.957154, 47.5122]]}, "structure_after_relaxing_A": {"symbols": ["O", "O", "O", "O", "O", "O", "O", "O", "O", "O", "O", "O", "O", "O", "O", "O", "O", "O", "O", "O", "O", "O", "O", "O", "O", "O", "O", "O", "O", "O", "O", "O", "O", "Hf", "Hf", "Hf", "Hf", "Hf", "Hf", "Hf", "Hf", "Ti", "Ti", "Ti", "Ba", "Ba", "Ba", "Ba", "Ba", "Ba", "Ba", "Ba", "Ba", "Ba", "Ba", "O", "O", "O", "O", "O", "O", "O", "O", "O", "O", "O", "O", "O", "O", "O", "O", "O", "O", "O", "O", "O", "O", "O", "O", "O", "O", "O", "O", "O", "O", "O", "O", "O", "O", "O", "O", "O", "O", "O", "Sn", "Sn", "Sn", "Sn", "Sn", "Sn", "Sn", "Sn", "Sn", "Sn", "Sn", "Sn", "Sn", "Sr", "Sr", "Sr", "Pb", "Pb", "Pb", "Sr", "Sr", "Sr", "Sr", "Pb", "Pb", "Pb"], "cell": [[5.715, 0.0, 0.0], [0.0, 5.715, 0.0], [3.6e-05, -0.000102, 49.549969]], "positions": [[1.341513, 1.555558, -0.106902], [1.26269, 1.596797, 8.38512], [1.257684, 1.601741, 16.764126], [4.118201, 1.262662, 8.385091], [4.117826, 1.263666, 16.783722], [1.595255, 4.443539, 49.461147], [1.596826, 4.452263, 8.385075], [1.599644, 4.456435, 16.760609], [4.452336, 4.118129, 8.385046], [4.453094, 4.117346, 16.785817], [0.078843, 5.733585, 2.115339], [2.5e-05, 5.714932, 10.495334], [0.028396, 5.712591, 18.887326], [2.781295, 2.858986, 2.184404], [2.857537, 2.857498, 10.543061], [2.821111, 2.857216, 18.93389], [1.493441, 1.445798, 4.233858], [1.492811, 1.443701, 12.577585], [1.506966, 1.421326, 21.034315], [4.27045, 1.49037, 4.179002], [4.271243, 1.492713, 12.577614], [4.272993, 1.494962, 20.916478], [1.445386, 4.224877, 4.227923], [1.443797, 4.222176, 12.577635], [1.448545, 4.231365, 21.022441], [4.229605, 4.268845, 4.175139], [4.222229, 4.271188, 12.577664], [4.203139, 4.286566, 20.925388], [5.703853, 0.000767, 6.279428], [1.4e-05, 5.714956, 14.659915], [2.87058, 2.860037, 6.229803], [2.857502, 2.857391, 14.612187], [2.973359, 2.832403, 22.962226], [-0.00915, 0.018781, 0.005171], [1.3e-05, 5.714963, 8.385083], [0.001921, 5.715278, 16.773227], [2.857513, 2.857463, 8.385083], [2.854245, 2.858206, 16.771149], [0.003548, 5.7151, 4.197], [2e-05, 5.714944, 12.577624], [-0.000595, 5.721584, 20.970882], [2.844802, 2.855887, 4.205356], [2.85752, 2.857444, 12.577624], [2.877603, 2.868925, 20.966938], [2.864805, -0.004048, 2.154051], [2.857535, 5.714971, 10.529431], [2.857669, 5.718186, 18.923242], [5.708916, 2.853464, 2.15515], [5.715004, 2.857464, 10.529463], [0.001728, 2.859305, 18.916847], [2.859473, 5.714698, 6.243681], [2.857504, 5.714918, 14.625817], [-0.002868, 2.857704, 6.243734], [3.6e-05, 2.857425, 14.625786], [0.010861, 2.87693, 22.98388], [1.263824, 1.587859, 24.920662], [1.263215, 1.593389, 32.93934], [1.259867, 1.595647, 41.097959], [4.068744, 1.190248, 25.183564], [4.074398, 1.220912, 33.484377], [4.067183, 1.215142, 41.626903], [4.14989, 1.315515, 0.123088], [1.675706, 4.50413, 24.868267], [1.640674, 4.493884, 33.011265], [1.639811, 4.494095, 41.167028], [4.480394, 4.082073, 25.275312], [4.451857, 4.121407, 33.556301], [4.450934, 4.121582, 41.703845], [4.411143, 4.168614, 0.165406], [0.310857, 0.04752, 27.125587], [0.362069, 0.070632, 35.285589], [0.342364, 0.072309, 43.43016], [2.535939, 2.900621, 27.114018], [2.494948, 2.891931, 35.285589], [2.509728, 2.893094, 43.436506], [1.23503, 1.617609, 29.42459], [1.263215, 1.593389, 37.631838], [1.219175, 1.635839, 45.745267], [4.046069, 1.18928, 28.938777], [4.074398, 1.220912, 37.086802], [4.039085, 1.180833, 45.283642], [1.656007, 4.50684, 29.379732], [1.640674, 4.493884, 37.559913], [1.690323, 4.538867, 45.670776], [4.478662, 4.091882, 28.883019], [4.451857, 4.121407, 37.014878], [4.510217, 4.061, 45.235953], [5.539943, 5.696017, 23.030957], [5.362801, 5.644369, 31.207345], [5.353003, 5.644164, 39.361126], [5.453692, 5.6333, 47.493578], [3.211911, 2.814965, 31.204052], [3.220124, 2.822865, 39.361126], [3.175184, 2.846606, 47.512029], [0.021384, 5.69559, 25.085276], [3.6e-05, 5.714898, 33.247821], [-0.004473, 5.713844, 41.393148], [2.858542, 2.841157, 25.053497], [2.857536, 2.857398, 33.247821], [2.861244, 2.857384, 41.396859], [2.865779, 2.878204, 0.049448], [-0.008398, 5.707637, 29.167684], [3.6e-05, 5.714898, 37.323358], [0.010846, 5.716285, 45.463179], [2.869039, 2.857434, 29.159113], [2.857536, 2.857398, 37.323358], [2.844574, 2.852716, 45.478488], [2.881573, 5.589793, 27.08213], [2.885432, 5.580595, 35.285589], [2.882412, 5.578546, 43.436763], [5.753032, 2.739568, 27.115502], [5.687055, 2.757642, 35.285589], [5.707786, 2.749908, 43.440004], [2.86865, 0.049881, 22.964901], [2.827967, 0.134576, 31.200173], [2.82964, 0.134201, 39.361126], [2.84567, 0.111875, 47.539258], [0.022078, 2.959657, 31.197074], [0.028017, 2.957154, 39.361126], [-0.069163, 2.979491, 47.512868]]}}, "run_times": ["r²SCAN relaxation of a strained layer in the DFT code, 4 runs (20 atoms): 75 to 172 s each on 16 vCPUs (Intel Xeon).", "r²SCAN bands and permittivity of a strained layer in the DFT code, 2 runs (20 atoms): 123 to 213 s each on 16 vCPUs (Intel Xeon).", "r²SCAN, HSE06, dielectric-dependent hybrid and spin–orbit levels of a strained layer in the DFT code, 2 runs (20 atoms): 104 to 239 s each on 16 vCPUs (AMD EPYC, Intel Xeon).", "r²SCAN relaxation of the superlattice (120 atoms): 211 s on 16 vCPUs (AMD EPYC)."]}